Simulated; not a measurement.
{"formula": "Pd13Sb2", "space_group": "P-1", "property": "plasma frequency and Fermi velocity", "method": {"name": "r²SCAN", "program": "The DFT code and BoltzTraP2 26.3.1", "known_error": "In our tests on 28 metals, its plasma frequencies missed the measured ones by 13% in the median and were mostly too high, most of all in the magnets Fe and FeSn, at 1.7 and 2.6 times the measured."}, "notes": ["BoltzTraP2 interpolated the bands from 10564 irreducible k-points. The sums over the Fermi surface are at 300 K, without spin–orbit coupling. The plasma frequency is Drude's, unscreened. All electrons are taken to have one mean free path λ, which isn't calculated. Correlations that make electrons heavier are left out."], "caution": "The crystal's structure or ground state is in some doubt; see the notes after the results.", "structure": {"cell": {"a": 6.129, "b": 6.343, "c": 6.914, "alpha": 67.47, "beta": 70.71, "gamma": 83.98}, "sites": [["Pd", "1a", 0, 0, 0], ["Pd", "2i", 0.0669, 0.7393, 0.3985], ["Pd", "2i", 0.1921, 0.2146, 0.1855], ["Pd", "2i", 0.2668, 0.9367, 0.5939], ["Pd", "2i", 0.3251, 0.6674, 0.9974], ["Pd", "2i", 0.4013, 0.3974, 0.3901], ["Pd", "2i", 0.47, 0.1283, 0.7992], ["Sb", "2i", 0.1556, 0.4617, 0.7688]], "relaxed_in": "r²SCAN", "starting_structure": "a calculated one from the Alexandria database"}, "values": {"plasma_frequency_eV": 3.69, "rms_fermi_velocity_1e5_m_per_s": 3.76, "resistivity_times_mean_free_path_1e-16_ohm_m2": 14.7, "lowest_plasma_frequency_eV": 3.31, "highest_plasma_frequency_eV": 3.96, "resistivity_times_mean_free_path_along_best_axis_1e-16_ohm_m2": 13.0, "resistivity_times_mean_free_path_along_worst_axis_1e-16_ohm_m2": 17.2}, "ground_state": {"method": "r²SCAN", "program": "dft", "energy_above_hull_meV_per_atom": 20, "magnetic_order": "none"}, "notes_on_the_results": {"notes": ["The plasma frequency is 3.96 eV at 12° from [1−10], 3.78 at 11° from [101] and 3.31 at 3° from [11−1], with a root mean square of 3.69. On their own k-mesh, these sums have 0.58 states per eV and atom at the Fermi level.", "The resistivity times λ is 13.0 × 10⁻¹⁶ Ω m² at 8° from [1−10], 14.5 at 17° from c and 17.2 at 5° from [11−1], with a harmonic mean of 14.7.", "The remaining notes are on the crystal's structure and ground state.", "The crystal lies 20 meV per atom above another structure of this formula, one built by analogy with a form of Pd₁₃Sn₂, in space group P-1 too but with its atoms arranged differently."]}, "run_times": {"this_property": ["r²SCAN single point with band energies, 32 runs (15 atoms, 210 k-points): from 37 s (bands at 170 k-points) to 1.8 min (bands at 621 k-points) on 16 vCPUs (Intel Xeon), summing to 39 min.", "BoltzTraP2, band interpolation and Boltzmann transport, 3 runs (15 atoms, 11 bands): from 4 s (170 irreducible k-points) to 8 s (1,321 irreducible k-points) on 4 vCPUs (AMD EPYC), summing to 17 s.", "BoltzTraP2, band interpolation and Boltzmann transport, 2 runs (15 atoms, 11 bands): 25 s (3,698 irreducible k-points) and 4.5 min (10,564 irreducible k-points) on 32 vCPUs (AMD EPYC).", "Together these used 13 vCPU-hours."]}}